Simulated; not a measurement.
{"material": "ZrAs on ZnO(000-1)", "family": "contacts to zinc oxide and gallium oxide", "design": {"semiconductor": "ZnO", "face": "(000-1)", "contact": "ZrAs"}, "name": "ZrAs on ZnO(000-1)", "semiconductor": "ZnO", "semiconductor_face": "(000-1)", "contact": "ZrAs", "contact_structure": "relaxed from COD 9008970", "contact_space_group": "P6_3/mmc", "spin": "none, so any magnetic order is left out", "terminating_element": null, "segregated_element": null, "method": "Periodic cells of alternating semiconductor and contact, each with two interfaces and its own orientation of the contact, which takes the strain. The learned potential PET-MAD chose each cell's endings and arrangement. Our DFT code then relaxed all but the semiconductor's middle in r²SCAN (PAW, 480 eV). A barrier joins r²SCAN's Fermi level to the bulk's HSE06 band edges through the electrostatic potential in that middle, with spin–orbit coupling in the valence edge. It is the named face's, and the interface energy is the mean of that face's and the opposite one's. The interface energy is against the bulk semiconductor and the strained contact, whose strain energy is the learned potential's, at the chemical potentials given, which are in the middle of any range that is left free, and against the pure element for any added atoms. That with no reservoir has each cell at the potentials that favour it least, of those that the two crystals allow. A relaxation has settled once its forces are under 0.12 eV/Å and the next step promises under 0.03 eV, or once they are under 0.35 eV/Å and two steps have gained under 0.03 eV.", "check_against_measurements": {"summary": "This method failed its comparison with measurements on such contacts. Against published electron barriers of 28 contacts on ZnO and β-Ga₂O₃, it was 0.57 eV off (root mean square), and 0.28 eV too low on average. The difference between two contacts was 0.75 eV off, which is worse than the 0.25 eV of predicting none, as it makes barriers vary with the metal far more than measured ones do. Compounds and interface energies are unchecked. That comparison came before the search was made to favour stoichiometric faces, and a rerun of most of its cases was still worse than predicting none. The calculated gaps of ZnO and β-Ga₂O₃ are only 2.50 and 4.19 eV, against a measured 3.35 (as quoted in Allen's thesis, University of Canterbury, 2008) and 4.88 (as quoted by Mock et al., Physical Review B 96, 245205, 2017), so hole barriers are probably too low. So these values are this method's, and aren't known to be a real contact's.", "properties": {}}, "notes": ["on this polar face the barrier is rough, as the potential's slope in the semiconductor's middle is followed in a straight line to the face", "arsenic's chemical potential is against its layers as r²SCAN relaxed them, which lie much further apart than in grey arsenic", "every interface is clean and at 0 K; the search lets the outer 3 to 4 Å of each crystal mix, which for a reactive metal can take up most or all of the contact, as that may be only 11 Å thick", "the search is short and can miss the lowest arrangement, and the barriers have no image lowering or band bending", "the k-mesh is shifted to leave out the zone's centre, so states at a band's very edge aren't sampled; a negative barrier means that the Fermi level lies in the band, and its size is rough", "VASP supplied the band edges' small steps from the k-mesh to the true extrema, and the spin–orbit shift", "in choosing the cells, any more or less O than a stoichiometric face has was priced at whichever end of the semiconductor's range of chemical potentials favours it least", "the search could add or remove outer atoms, so the element that meets the contact needn't be the one that usually ends this face"], "caution": "Some of these results are doubtful; see the notes after them.", "electron_barrier_eV": -0.14, "hole_barrier_eV": 2.64, "hse06_band_gap_eV": 2.5, "interface_energy_J_per_m2": -3.55, "interface_energy_with_no_reservoir_J_per_m2": 0.09, "values_are": "means over the cells", "cells_without_a_result": 0, "barrier_standard_error_eV": 0.27, "barrier_standard_error_is": "from the 0.27 eV by which such a contact's cells usually scatter", "chemical_potentials_against_the_elements_eV": {"Zn": -1.64, "O": -1.64, "Zr": -1.34, "As": -1.34}, "cells": [{"contact_face": "(0001)", "contact_strains_percent": [-2.4, -2.4], "area_angstrom2": 36.3, "formula": "As18O38Zn32Zr23", "electron_barrier_eV": -0.14, "hole_barrier_eV": 2.64, "interface_energy_J_per_m2": -3.55, "rough_electron_barrier_at_the_opposite_face_eV": -0.18, "depth_of_the_deepest_atom_whose_bonding_differs_from_the_bulks_angstrom": 5.3, "k_mesh": [6, 6, 1], "largest_force_eV_per_angstrom": 0.083, "relaxation_settled": true, "thickest_mixed_layer_angstrom": 2.4, "contact_atoms": 41, "contact_atoms_over_3.6_angstrom_from_the_semiconductors": 27, "structure_from_the_learned_potential": {"lattice_angstrom": [[6.478, 0.0, 0.0], [3.239, 5.61, 0.0], [0.026, -1.861, 45.797]], "species": ["Zr", "Zr", "Zr", "As", "As", "As", "Zr", "Zr", "Zr", "O", "O", "O", "O", "O", "O", "Zr", "Zr", "O", "O", "Zn", "Zn", "Zn", "Zn", "Zn", "Zn", "Zn", "Zn", "O", "O", "O", "O", "Zn", "Zn", "Zn", "Zn", "O", "O", "O", "O", "Zn", "Zn", "Zn", "Zn", "O", "O", "O", "O", "Zn", "Zn", "Zn", "Zn", "O", "O", "O", "O", "Zn", "Zn", "Zn", "Zn", "O", "O", "O", "O", "Zn", "Zn", "Zn", "Zn", "O", "O", "O", "O", "Zn", "Zn", "Zn", "Zn", "O", "O", "O", "O", "O", "O", "Zr", "Zr", "Zr", "As", "As", "As", "Zr", "Zr", "Zr", "As", "As", "As", "Zr", "Zr", "Zr", "As", "As", "As", "Zr", "Zr", "Zr", "As", "As", "As", "Zr", "Zr", "Zr", "As", "As", "As"], "cartesian_positions_angstrom": [[1.202, 0.43, -16.07], [4.437, 2.311, -16.074], [7.67, 4.174, -16.063], [3.353, 4.176, -14.413], [6.588, 2.273, -14.368], [3.368, 0.462, -14.367], [7.547, 4.158, -12.584], [1.258, 0.461, -12.535], [4.447, 2.301, -12.506], [2.324, 2.44, -12.161], [5.42, 4.17, -12.17], [5.588, 0.296, -12.17], [4.123, 1.615, -10.516], [0.952, 1.051, -10.48], [7.651, 4.144, -10.46], [5.63, 0.177, -9.991], [2.35, 2.516, -9.802], [3.532, 4.14, -9.517], [1.628, 2.636, -7.857], [4.654, 3.759, -7.951], [6.986, 4.585, -7.884], [1.084, 0.701, -7.616], [4.906, 1.18, -7.525], [-0.028, -0.033, -5.544], [1.637, 2.828, -5.642], [3.218, -0.006, -5.552], [4.861, 2.831, -5.614], [4.845, 0.938, -4.916], [6.499, 3.723, -4.938], [1.617, 0.968, -4.946], [3.229, 3.73, -4.934], [4.858, 0.935, -2.929], [6.478, 3.74, -2.929], [1.619, 0.935, -2.929], [3.239, 3.74, -2.929], [0.0, 0.0, -2.296], [1.619, 2.805, -2.296], [3.239, 0.0, -2.296], [4.858, 2.805, -2.296], [0.0, 0.0, -0.316], [1.619, 2.805, -0.316], [3.239, 0.0, -0.316], [4.858, 2.805, -0.316], [4.858, 0.935, 0.316], [6.478, 3.74, 0.316], [1.619, 0.935, 0.316], [3.239, 3.74, 0.316], [4.858, 0.935, 2.296], [6.478, 3.74, 2.296], [1.619, 0.935, 2.296], [3.239, 3.74, 2.296], [0.0, 0.0, 2.929], [1.619, 2.805, 2.929], [3.239, 0.0, 2.929], [4.858, 2.805, 2.929], [-0.003, -0.002, 4.903], [1.632, 2.808, 4.905], [3.237, -0.002, 4.894], [4.848, 2.787, 4.902], [4.852, 0.921, 5.56], [6.473, 3.734, 5.517], [1.62, 0.934, 5.537], [3.248, 3.744, 5.554], [6.445, 3.732, 7.464], [1.631, 0.938, 7.495], [3.274, 3.754, 7.53], [4.834, 0.895, 7.53], [1.64, 2.823, 8.077], [4.854, 2.764, 8.153], [0.012, 0.019, 8.19], [6.443, 5.579, 8.2], [7.644, 2.929, 9.954], [5.177, 2.78, 10.107], [0.11, 0.108, 10.139], [6.439, 5.52, 10.164], [4.852, 0.827, 10.813], [1.74, 1.191, 10.812], [3.878, 4.014, 10.904], [6.385, 4.653, 12.368], [3.427, 2.222, 12.749], [6.622, 0.352, 12.76], [4.413, 4.149, 12.855], [1.391, 1.995, 12.783], [4.503, 0.477, 12.903], [5.635, 2.369, 14.759], [8.704, 4.118, 14.763], [2.3, 0.422, 14.877], [4.492, 0.459, 16.471], [7.702, 2.308, 16.566], [4.432, 4.163, 16.492], [6.618, 0.424, 18.09], [3.4, 2.297, 18.09], [6.609, 4.212, 18.068], [8.77, 4.172, 19.646], [2.297, 0.447, 19.658], [5.554, 2.32, 19.646], [4.465, 0.441, 21.408], [7.699, 2.312, 21.418], [4.459, 4.177, 21.41], [8.78, 4.184, 23.186], [2.304, 0.44, 23.184], [5.54, 2.311, 23.186], [6.623, 0.443, 24.73], [3.382, 2.311, 24.729], [6.622, 4.18, 24.73], [4.463, 0.442, 26.27], [7.703, 2.313, 26.273], [4.462, 4.182, 26.27], [8.78, 4.18, 28.052], [2.301, 0.442, 28.051], [5.548, 2.311, 28.048]]}, "structure_relaxed_in_r2scan": {"lattice_angstrom": [[6.478, 0.0, 0.0], [3.239, 5.61, 0.0], [0.181, -1.892, 45.832]], "species": ["Zr", "Zr", "Zr", "As", "As", "As", "Zr", "Zr", "Zr", "O", "O", "O", "O", "O", "O", "Zr", "Zr", "O", "O", "Zn", "Zn", "Zn", "Zn", "Zn", "Zn", "Zn", "Zn", "O", "O", "O", "O", "Zn", "Zn", "Zn", "Zn", "O", "O", "O", "O", "Zn", "Zn", "Zn", "Zn", "O", "O", "O", "O", "Zn", "Zn", "Zn", "Zn", "O", "O", "O", "O", "Zn", "Zn", "Zn", "Zn", "O", "O", "O", "O", "Zn", "Zn", "Zn", "Zn", "O", "O", "O", "O", "Zn", "Zn", "Zn", "Zn", "O", "O", "O", "O", "O", "O", "Zr", "Zr", "Zr", "As", "As", "As", "Zr", "Zr", "Zr", "As", "As", "As", "Zr", "Zr", "Zr", "As", "As", "As", "Zr", "Zr", "Zr", "As", "As", "As", "Zr", "Zr", "Zr", "As", "As", "As"], "cartesian_positions_angstrom": [[1.094, 0.434, -16.151], [4.316, 2.301, -16.149], [7.551, 4.169, -16.147], [3.242, 4.186, -14.505], [6.467, 2.285, -14.445], [3.249, 0.456, -14.44], [7.413, 4.14, -12.635], [1.155, 0.457, -12.602], [4.316, 2.301, -12.592], [2.206, 2.453, -12.233], [5.291, 4.177, -12.197], [5.486, 0.269, -12.224], [4.04, 1.671, -10.618], [0.878, 1.003, -10.549], [7.545, 4.135, -10.532], [5.526, 0.169, -10.07], [2.256, 2.511, -9.832], [3.385, 4.151, -9.467], [1.803, 2.384, -7.885], [4.618, 3.742, -7.966], [6.616, 5.262, -8.022], [1.024, 0.617, -7.625], [5.106, 1.287, -7.548], [-0.045, -0.011, -5.532], [1.652, 2.791, -5.733], [3.258, -0.008, -5.465], [4.857, 2.838, -5.608], [4.855, 0.965, -4.86], [6.528, 3.709, -4.952], [1.635, 0.952, -4.93], [3.208, 3.733, -4.938], [4.858, 0.935, -2.929], [6.478, 3.74, -2.929], [1.619, 0.935, -2.929], [3.239, 3.74, -2.929], [0.0, 0.0, -2.296], [1.619, 2.805, -2.296], [3.239, 0.0, -2.296], [4.858, 2.805, -2.296], [0.0, 0.0, -0.316], [1.619, 2.805, -0.316], [3.239, 0.0, -0.316], [4.858, 2.805, -0.316], [4.858, 0.935, 0.316], [6.478, 3.74, 0.316], [1.619, 0.935, 0.316], [3.239, 3.74, 0.316], [4.858, 0.935, 2.296], [6.478, 3.74, 2.296], [1.619, 0.935, 2.296], [3.239, 3.74, 2.296], [0.0, 0.0, 2.929], [1.619, 2.805, 2.929], [3.239, 0.0, 2.929], [4.858, 2.805, 2.929], [-0.006, 0.01, 4.902], [1.621, 2.821, 4.91], [3.23, 0.008, 4.895], [4.842, 2.797, 4.908], [4.847, 0.926, 5.554], [6.462, 3.747, 5.517], [1.615, 0.944, 5.53], [3.239, 3.757, 5.543], [6.431, 3.76, 7.476], [1.625, 0.96, 7.499], [3.248, 3.784, 7.528], [4.823, 0.895, 7.533], [1.621, 2.842, 8.062], [4.828, 2.776, 8.109], [0.009, 0.04, 8.194], [6.429, 5.604, 8.206], [7.592, 2.949, 9.944], [5.096, 2.754, 10.06], [0.144, 0.15, 10.161], [6.428, 5.492, 10.198], [4.862, 0.842, 10.796], [1.74, 1.283, 10.811], [3.915, 4.038, 10.9], [6.39, 4.702, 12.312], [3.486, 2.217, 12.726], [6.654, 0.336, 12.721], [4.446, 4.132, 12.856], [1.468, 1.937, 12.867], [4.553, 0.467, 12.893], [5.673, 2.329, 14.772], [8.751, 4.097, 14.773], [2.349, 0.394, 14.897], [4.535, 0.424, 16.492], [7.756, 2.262, 16.538], [4.483, 4.127, 16.494], [6.669, 0.39, 18.083], [3.442, 2.264, 18.083], [6.658, 4.167, 18.062], [8.822, 4.13, 19.624], [2.34, 0.418, 19.635], [5.602, 2.281, 19.625], [4.514, 0.395, 21.377], [7.748, 2.27, 21.383], [4.513, 4.137, 21.378], [8.829, 4.143, 23.133], [2.347, 0.408, 23.125], [5.583, 2.275, 23.129], [6.666, 0.405, 24.687], [3.429, 2.272, 24.684], [6.668, 4.141, 24.69], [4.505, 0.406, 26.243], [7.756, 2.264, 26.243], [4.504, 4.141, 26.242], [8.822, 4.148, 27.978], [2.344, 0.399, 27.975], [5.593, 2.276, 27.979]]}}], "notes_on_the_results": {"notes": ["in cell 1 one or more of the contact's atoms have at least four O neighbours, as in their oxide, which the mixed layer's thickness can miss; the barrier is that of this reacted interface", "in cell 1 the two interfaces together hold much more O than the semiconductor's formula gives, as the search could add and remove atoms; a real contact with less O to draw on could have another barrier", "at electron barriers under 0.37 eV the Fermi level is inside r²SCAN's own conduction band, whose electrons may hold the barrier up", "in its cell the two crystals have mixed, so the interface isn't abrupt: the barrier there is that of the mixed layer found, and not of the contact's own crystal and face, and the interface energy includes the heat of that reaction, as far as this thin cell and short search let it go", "the search could add or remove atoms at the chemical potentials given, as if from a reservoir, and the interface energy includes what that gained; had the two crystals been their only source, with pure elements left over, the same cells would give 0.09 J/m², or less if those elements reacted in turn"]}, "run_times": ["structure search with the learned potential PET-MAD (111 atoms): 635 s on 16 vCPUs (AMD EPYC).", "r²SCAN relaxation in our DFT code (111 atoms): 347 s on 16 vCPUs (Intel Xeon).", "r²SCAN single point in our DFT code (111 atoms): 982 s on 16 vCPUs (Intel Xeon)."]}